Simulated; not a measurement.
{"formula": "CaPdO3", "space_group": "Pnma", "property": "orbital make-up of the electronic states", "method": {"name": "r²SCAN, with Löwdin's projections of the states", "program": "our DFT code", "known_error": "In our tests on 61 crystals, our DFT code and VASP agreed within 0.05 eV on a centre and 1 point on a share nine times in ten, but another choice of orbitals often changes a share by 10 to 60% of itself, and typically moves a centre by 0.1 eV, or by 0.3 for an early metal's d and 0.7 for a metal's p."}, "notes": ["Our DFT code projects the states on free atoms' orbitals, made orthogonal by Löwdin's method, and our own script averages over energy, so counts and shares are approximate.", "A shell's centre is the mean energy of the middle 80% of its filled states, over all its element's atoms, and its marks are the means around their 10% and 90% points. Its count includes its share of the bonds, so a formally empty shell has one too.", "What a shell has below the lowest energy that is counted, as in the 2s bands of N, O and F, is left out, so its count can be short.", "Energies are from the valence-band top, and states are counted down to −12 eV. A shell may have gaps between its marks, so its centre is a mean and needn't be a level. Weight in a distant band can pull a mark far out, and the centre too.", "The shares of the highest filled and the lowest empty state are means over any states that are degenerate with them. Those within 0.3 eV can differ, since a flatter band nearby can outweigh that state.", "The rest of the states lies in shells that aren't named, such as most elements' outer s, or in no orbital, as between the atoms. Most metals' empty p shells aren't projected on, so their neighbours' counts and shares take in part of that weight.", "The empty d shell of Ca is projected on for the shares, and not for the counts.", "The d shell of Ca is wide enough to take in part of the neighbours' states, so its weight in the filled states can be too high."], "caution": "The crystal's structure or ground state is in some doubt; see the notes after the results.", "values": {"filled_shells": {"Pd 4d": {"electrons_per_atom": 7.9, "centre_eV": -3.83, "lower_mark_eV": -6.1, "upper_mark_eV": -0.6}, "O 2p": {"electrons_per_atom": 5.0, "centre_eV": -2.58, "lower_mark_eV": -5.6, "upper_mark_eV": -0.5}}, "shares_within_0.3_eV_of_the_valence_band_top_percent": {"O 2p": 63, "Pd 4d": 32, "Ca 3d": 2, "the rest": 3}, "shares_within_0.3_eV_of_the_conduction_band_bottom_percent": {"O 2p": 46, "Pd 4d": 44, "Ca 3d": 2, "the rest": 8}, "shares_of_the_highest_filled_state_percent": {"O 2p": 68, "Pd 4d": 28, "Ca 3d": 2, "the rest": 1}, "shares_of_the_lowest_empty_state_percent": {"Pd 4d": 46, "O 2p": 44, "Ca 3d": 2, "the rest": 9}}, "structure": {"cell": {"a": 5.606, "b": 7.647, "c": 5.333}, "sites": [["Ca", "4c", 0.0685, 0.25, 0.4796], ["Pd", "4a", 0, 0, 0], ["O", "4c", 0.4616, 0.25, 0.6095], ["O", "8d", 0.1975, 0.5547, 0.6907]], "relaxed_in": "r²SCAN", "starting_structure": "a calculated one from the Open Quantum Materials Database"}, "ground_state": {"method": "r²SCAN", "program": "our DFT code", "energy_above_hull_meV_per_atom": 41, "magnetic_order": "none"}, "notes_on_the_results": {"notes": ["The remaining notes are on the crystal's structure and ground state.", "The crystal lies 41 meV per atom above another structure of this formula, one built by analogy with a form of CaRhO₃, in space group P2_1/m.", "In our tests on compounds of Rh, Ir, Pd, Pt or Au with oxygen or a halogen, so narrow a gap in r²SCAN was typically 45 to 65% narrower than HSE06's, which may itself be too wide."]}, "run_times": {"this_property": ["Our DFT code, r²SCAN single point with density of states, 2 runs (20 atoms, 120 k-points, 880-point k-mesh for the density of states): 25 to 65 s each on 16 vCPUs.", "Of these, the runs added for the analysis of the shells (methods run: r²SCAN) used 6.7 vCPU-minutes.", "Of these, the runs added for the analysis of the band edges (methods run: r²SCAN) used 17 vCPU-minutes.", "A calculation may also rest on runs that weren't added for it."]}}